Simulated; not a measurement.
{"formula": "La2Te4O11", "space_group": "C2/c", "property": "Seebeck coefficient against doping and temperature", "of": {"carriers": "electrons"}, "method": {"name": "Boltzmann equation at a constant relaxation time, on HSE06's bands with spin–orbit coupling, as our own script fitted them to its levels and r²SCAN's", "program": "The DFT code and BoltzTraP2 26.3.1", "known_error": "In our only tests with gaps over 1 eV in r²SCAN, on three oxides and TiCoSb, whose gaps reach 2.2 eV, it fell short of all 14 measured coefficients, typically by a third. Our checks add no k-points between the lines that a note describes, so a value can occasionally be off by several times what they show, above all where many bands cross near an edge, as in a supercell."}, "notes": ["Each mass is that of one parabolic band with as many electrons and the same conductivity or Seebeck coefficient.", "The values without an axis are for grains of all orientations side by side. In so low a symmetry the axes are the conductivity's principal ones, which are found anew at each doping and temperature.", "While one sign of carrier conducts, the coefficient depends on how the relaxation time changes with energy, and not on its length. The second set of values has scattering in proportion to the density of states, which in doped crystals missed measurements by more, nearly always falling short, and sometimes had the wrong sign.", "The highest power factor is sought among the dopings of 10¹⁷ to 10²¹ per cm³ that give the coefficient the carriers' own sign, and leave the Fermi level within 0.5 eV of the gap.", "Doping only moves the Fermi level in the static crystal's bands, which is crude at 10²¹ per cm³. Phonon drag and polarons are left out, and whether the crystal can be so doped or so heated isn't calculated.", "The remaining notes are on the crystal's structure and ground state.", "The gap in r²SCAN is typically 20 to 30% too narrow, by our tests."], "values": {"net_doping_per_cm3": [1e+18, 1e+19, 1e+20, 1e+21], "seebeck_coefficient_microvolt_per_K": {"300 K": [-651, -453, -255, -65], "600 K": [-714, -516, -318, -127], "900 K": [-755, -556, -358, -164]}, "seebeck_coefficient_with_scattering_by_density_of_states_microvolt_per_K": {"300 K": [-621, -423, -227, -44], "600 K": [-686, -488, -290, -97], "900 K": [-727, -528, -330, -136]}, "seebeck_coefficient_by_axis_microvolt_per_K": {"best conducting": {"300 K": [-637, -439, -240, null], "600 K": [-691, -492, -294, -99], "900 K": [-729, -530, -332, -137]}, "second": {"300 K": [-699, -501, -304, -114], "600 K": [-760, -562, -364, -165], "900 K": [-790, -592, -393, -194]}, "third": {"300 K": [-645, -447, -249, -55], "600 K": [-707, -508, -310, -120], "900 K": [-751, -553, -355, -163]}}, "conductivity_over_relaxation_time_1e18_per_ohm_m_s": {"300 K": [0.012, 0.12, 1.2, 8.4], "600 K": [0.0083, 0.083, 0.81, 6.4], "900 K": [0.0061, 0.061, 0.6, 5.1]}, "conductivity_over_relaxation_time_by_axis_1e18_per_ohm_m_s": {"best conducting": {"300 K": [0.023, 0.23, 2.2, 13], "600 K": [0.013, 0.13, 1.3, 8.9], "900 K": [0.0087, 0.086, 0.84, 6.5]}, "second": {"300 K": [0.0073, 0.074, 0.75, 8.1], "600 K": [0.0074, 0.074, 0.74, 7.3], "900 K": [0.0067, 0.067, 0.66, 6.3]}, "third": {"300 K": [0.0068, 0.067, 0.65, 4.3], "600 K": [0.0043, 0.043, 0.42, 3.2], "900 K": [0.0031, 0.031, 0.3, 2.5]}}, "fermi_level_above_the_conduction_band_bottom_eV": {"300 K": [-0.14, -0.08, -0.02, 0.08], "600 K": [-0.33, -0.22, -0.09, 0.05], "900 K": [-0.55, -0.37, -0.19, 0.01]}, "conductivity_mass_in_electron_masses": {"300 K": [2.3, 2.3, 2.4, 3.4], "600 K": [3.4, 3.4, 3.5, 4.4], "900 K": [4.6, 4.6, 4.7, 5.5]}, "seebeck_mass_in_electron_masses": {"300 K": [3.4, 3.4, 3.3, 2.2], "600 K": [2.8, 2.8, 2.7, 2.4], "900 K": [2.5, 2.5, 2.5, 2.3]}, "highest_power_factor_over_relaxation_time_1e10_W_per_m_K2_s": {"300 K": 8.8, "600 K": 12, "900 K": 14}, "doping_at_that_power_factor_per_cm3": {"300 K": 2e+20, "600 K": 5e+20, "900 K": 7e+20}, "seebeck_coefficient_at_that_power_factor_microvolt_per_K": {"300 K": -183, "600 K": -188, "900 K": -189}, "gap_of_these_bands_eV": 4.67}, "structure": {"cell": {"a": 12.864, "b": 5.318, "c": 16.556, "beta": 105.32}, "sites": [["La", "8f", 0.1184, 0.2453, 0.038], ["Te", "8f", 0.1177, 0.2278, 0.7019], ["Te", "8f", 0.1324, 0.2203, 0.3723], ["O", "4e", 0, 0.651, 0.25], ["O", "8f", 0.0261, 0.0968, 0.6026], ["O", "8f", 0.075, 0.3754, 0.4527], ["O", "8f", 0.1443, 0.4508, 0.1717], ["O", "8f", 0.2066, 0.0389, 0.9411], ["O", "8f", 0.2513, 0.4281, 0.3722]], "relaxed_in": "r²SCAN", "starting_structure": "a measured one from the Crystallography Open Database"}, "ground_state": {"method": "r²SCAN", "program": "dft", "energy_above_hull_meV_per_atom": 0, "magnetic_order": "none"}, "notes_on_the_results": {"notes": ["The bands are r²SCAN's, corrected by a fit to HSE06's own levels at 36 k-points. Near the edges the fit misses a point that is left out of it by about 3 meV, on average.", "The bands have a gap of 4.67 eV, against a gap of 3.84 eV in r²SCAN with spin–orbit coupling. HSE06 places f bands only roughly, so these results would be unreliable if the narrow f bands of La lay near a band edge, which this calculation doesn't tell.", "The sums count the calculated bands' states within 1.2 eV of the band edges, with BoltzTraP2's limit on the Fermi function's argument (fd._FD_XMAX) set to 60. For the second set, our script finds the mean squared velocity at each energy in bins of 0.005 meV, on up to eight randomly shifted k-meshes.", "BoltzTraP2 interpolated the bands from 734 k-points that symmetry leaves distinct, and misses further points near the edges by about 1 meV. The crystal's lattice planes lie up to 16.0 Å apart, so each k-point near a band edge was put on a line of 16 across the zone, at right angles to those planes. As a check, the sums were repeated with lines of half as many, and with a Fourier series that is smoother from one line to the next, each time with other random shifts. That changes the given tables of Seebeck coefficients and conductivities by 4% or less, with a coefficient's size taken as at least 86 μV/K and at most 500. Any that it changes by over 5%, or doesn't give, is null, as is an axis's coefficient wherever its conductivity is. So is any mass or power factor that rests on one, or itself changes by over 10%, or whose best doping isn't settled."]}, "run_times": {"this_property": ["r²SCAN+SOC single point with band energies, 8 runs (34 atoms, 25 k-points): from 32 s (bands at 6 k-points) to 91 s (bands at 28 k-points) on 16 vCPUs (Intel Xeon), summing to 8.0 min.", "Gaussian-process model of a hybrid's correction to the bands, 3 runs: 2 s each on 4 vCPUs, summing to 6 s.", "HSE06+SOC single point with band energies, 5 runs (34 atoms, 12 k-points, bands at 6 k-points, light settings): 8.6 to 21 min each on 8 vCPUs (Intel Xeon), summing to 65 min.", "r²SCAN+SOC single point with band energies, 14 runs (34 atoms, 25 k-points): from 73 s to 13 min (both of those: bands at 43 k-points) on 16 vCPUs (Intel Xeon), summing to 55 min.", "BoltzTraP2, band interpolation and Boltzmann transport, 3 runs (34 atoms, 22 bands): from 21 s (374 irreducible k-points) to 36 s (734 irreducible k-points) on 4 vCPUs, summing to 89 s.", "Together these used 26 vCPU-hours."]}}